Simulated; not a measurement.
{"formula": "Li6TcO6", "space_group": "P-1", "property": "a calculation that gave no result", "of": {"calculation": "magnetocrystalline anisotropy", "settings": {"functional": "r2SCAN", "self-consistent": false}}, "method": {"name": "magnetocrystalline anisotropy, for the crystal as relaxed in r²SCAN", "program": "dft"}, "notes": ["The remaining notes are on the crystal's structure and ground state.", "Without a U, r²SCAN can turn an insulating oxide or halide with moments into a metal.", "r²SCAN can give a metal moments that are too large, or that the real one lacks, and can choose the wrong order."], "caution": "The crystal's structure or ground state is in some doubt; see the notes after the results.", "structure": {"cell": {"a": 5.467, "b": 5.553, "c": 5.546, "alpha": 62.17, "beta": 62.76, "gamma": 60.82}, "sites": [["Li", "2i", 0.0752, 0.7199, 0.504], ["Li", "2i", 0.2698, 0.4924, 0.9158], ["Li", "2i", 0.4978, 0.0899, 0.7047], ["Tc", "1a", 0, 0, 0], ["O", "2i", 0.0898, 0.3558, 0.791], ["O", "2i", 0.2091, 0.8937, 0.6521], ["O", "2i", 0.3492, 0.807, 0.0993]], "relaxed_in": "r²SCAN", "starting_structure": "a calculated one from the Open Quantum Materials Database"}, "ground_state": {"method": "r²SCAN", "program": "dft", "energy_above_hull_meV_per_atom": 60, "magnetic_order": "ferromagnetic", "kind_of_order_is_decided_in_this_method": false}, "notes_on_the_results": {"notes": ["The anisotropy is not settled, since second variation couldn't be solved, and self-consistent runs alone aren't made for an order of so low a symmetry. The finest k-mesh has 343 points, with a smearing of 0.1 eV.", "The remaining notes are on the crystal's structure and ground state.", "The magnetic order is undecided, since the lowest states are too close to rank with confidence.", "The gap depends on the order: in r²SCAN and on the same k-points, another state, with opposed spins and no net moment, has a gap of 0.30 eV."]}, "run_times": {"this_calculation": ["r²SCAN single point with force-theorem magnetic anisotropy, stopped by an error (13 atoms, 7×7×7 k-mesh, spin-polarised): 63 s on 16 vCPUs (Intel Xeon).", "r²SCAN single point (13 atoms, 7×7×7 k-mesh, spin-polarised): 41 s on 16 vCPUs (Intel Xeon).", "pymatgen, Ewald sums of magnetic dipoles: 1 s on 4 vCPUs (Intel Xeon).", "Together these used 28 vCPU-minutes."]}}